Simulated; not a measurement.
{"formula": "MgIn3", "space_group": "Pm-3m", "property": "plasma frequency and Fermi velocity", "method": {"name": "r²SCAN", "program": "The DFT code and BoltzTraP2 26.3.1", "known_error": "In our tests on 28 metals, its plasma frequencies missed the measured ones by 13% in the median and were mostly too high, most of all in the magnets Fe and FeSn, at 1.7 and 2.6 times the measured."}, "notes": ["BoltzTraP2 interpolated the bands from 91 irreducible k-points. The sums over the Fermi surface are at 300 K, without spin–orbit coupling. The plasma frequency is Drude's, unscreened. All electrons are taken to have one mean free path λ, which isn't calculated. Correlations that make electrons heavier are left out."], "values": {"plasma_frequency_eV": 8.95, "rms_fermi_velocity_1e5_m_per_s": 15.0, "resistivity_times_mean_free_path_1e-16_ohm_m2": 9.47}, "structure": {"cell": {"a": 4.598}, "sites": [["Mg", "1a", 0, 0, 0], ["In", "3c", 0, 0.5, 0.5]], "relaxed_in": "r²SCAN", "starting_structure": "a calculated one from the Materials Project"}, "ground_state": {"method": "r²SCAN", "program": "dft", "energy_above_hull_meV_per_atom": 15, "magnetic_order": "none"}, "run_times": {"this_property": ["r²SCAN single point with band energies, 3 runs (4 atoms, 500 k-points): from 6 s (bands at 40 k-points) to 13 s (bands at 320 k-points) on 4 vCPUs, summing to 26 s.", "BoltzTraP2, band interpolation and Boltzmann transport, 2 runs (4 atoms): 8 s (4 bands, 40 irreducible k-points) and 10 s (5 bands, 91 irreducible k-points) on 4 vCPUs (AMD EPYC).", "Together these used 2.9 vCPU-minutes."]}}